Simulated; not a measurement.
{"formula": "KAgUTe3", "space_group": "Cmcm", "property": "Bader charges", "method": {"name": "r²SCAN+rVV10, with Bader's analysis of the density", "program": "our DFT code", "known_error": "In our tests on over 100 crystals, our DFT code's and VASP's mean charges of an element differed by 0.01 e in the median, and by about 0.3 e at most, in perchlorates, where our DFT code's match a calculation with all the electrons."}, "notes": ["Sites are numbered by element in the order of the structure's list, and are given only where an element's atoms differ by 0.05 e or more.", "A Bader charge is not an oxidation state: in a salt it's usually smaller, and in an alloy it also counts how the atoms share the space.", "Our own script averages the atoms' charges, and gives any maximum of the density on a bond between two like atoms of a non-metal or metalloid to those atoms.", "The values leave out spin–orbit coupling.", "The remaining notes are on the crystal's structure and ground state.", "A partly filled 5f shell has several states in r²SCAN, and a calculation can end in one that is up to 0.1 eV per atom above the lowest, with another gap and another ranking of the magnetic orders.", "The ground state's moments on uranium are the spins alone, without the orbital moments that spin–orbit coupling brings. The real moments on uranium, and their order, may be quite different, or they may vanish.", "With moments on an open 5f shell, the gap in r²SCAN+rVV10 was typically one to two thirds of HSE06's in our tests, both without spin–orbit coupling, which may narrow them.", "With spin–orbit coupling a gap in r²SCAN+rVV10 is usually too narrow, so it needn't be nearer the real one than the gap without.", "r²SCAN+rVV10 can choose the wrong magnetic order, or give one to a crystal that really has none."], "caution": "The crystal's structure or ground state is in some doubt; see the notes after the results.", "structure": {"cell": {"a": 4.424, "b": 15.362, "c": 11.497}, "sites": [["K", "4c", 0, 0.2463, 0.25], ["Ag", "4c", 0, 0.537, 0.25], ["U", "4a", 0, 0, 0], ["Te", "4c", 0, 0.9257, 0.25], ["Te", "8f", 0, 0.364, 0.5499]], "relaxed_in": "r²SCAN+rVV10", "starting_structure": "a calculated one from the Open Quantum Materials Database"}, "values": {"mean_charges_e": {"K": 0.81, "Ag": -0.01, "U": 1.78, "Te": -0.86}, "charges_of_unlike_sites_e": {"Te1": -0.8, "Te2": -0.89}, "mean_basin_volumes_Å3": {"K": 22.1, "Ag": 22.4, "U": 22.6, "Te": 42.7}}, "ground_state": {"method": "r²SCAN+rVV10", "program": "our DFT code", "energy_above_hull_meV_per_atom": 0, "magnetic_order": "antiferromagnetic"}, "notes_on_the_results": {"notes": ["The remaining notes are on the crystal's structure and ground state.", "The ground state's band edges weren't searched for again with spin–orbit coupling, so its gap with that may be too wide."]}, "run_times": {"this_property": ["Our DFT code, r²SCAN+rVV10 single point with Bader charges (24 atoms, 72 k-points, spin-polarised): 11 min on 32 vCPUs (AMD EPYC)."]}}